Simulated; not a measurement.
{"formula": "RaGa2As2O7", "space_group": "R32", "property": "relaxed structure and formation energy", "method": {"name": "r²SCAN", "program": "dft", "known_error": "On oxides and halides in our tests, it missed measured formation enthalpies by 0.07 eV per atom and volumes by 1% on average."}, "notes": ["A learned potential took the relaxation's first steps, and DFT finished it. No distortion of lower symmetry was looked for, except any that an order of spins or orbitals brings, so the crystal may be unstable against one.", "The values with spin–orbit coupling rest on a further run, with no atom moved. All the others leave it out.", "The hull is built from a list of measured and predicted phases of these elements, in the same method. Most of those were relaxed by a learned potential and then loosely by DFT, which in a few left the potential's cell as it was.", "A label such as O1 counts that element's sites, in the structure's order.", "The formation energy is relative to bcc Ra, α-Ga, black As (not its usual form) and O₂ molecules.", "Our list of phases has no other structure of this formula, so none was compared.", "Nearly all the compounds of Ra from which the hull is built are copies of like elements' compounds, so a missing competing phase is likelier than usual.", "Radium has no stable isotope, so this crystal is radioactive.", "The gap in r²SCAN is typically 20 to 30% too narrow, by our tests."], "values": {"formation_energy_eV_per_atom": -2.005, "energy_above_hull_meV_per_atom": 0, "cohesive_energy_eV_per_atom": 4.74, "band_gap_eV": 4.61, "gap_is_direct": false, "least_direct_gap_eV": 4.71, "density_g_per_cm3": 4.87, "volume_Å3_per_atom": 17.83, "magnetic_order": "none", "formation_energy_with_spin_orbit_eV_per_atom": -2.004, "band_gap_with_spin_orbit_eV": 4.6, "least_direct_gap_with_spin_orbit_eV": 4.7, "dimensions_of_bonding": 3, "is_polar": false, "nearest_neighbours_Å": {"Ga–O": 1.76, "As–O": 1.78, "Ra–O": 2.88}, "neighbours": {"Ra": "6 O at 2.88 Å [RaO₆ trigonal prism; 6 more O at 3.53 Å]", "Ga": "4 O (1 at 1.76 and 3 at 1.85 Å) [GaO₄ tetrahedron, angles 104 to 114°]", "As": "3 O at 1.78 Å [AsO₃ trigonal pyramid]", "O1": "2 Ga at 1.76 Å (180° apart)", "O2": "1 As at 1.78 Å, 1 Ga at 1.85 Å (As–O–Ga 118°) and 1 Ra at 2.88 Å"}, "shortest_distances_of_other_pairs_Å": {"Ga–Ga": 3.52, "Ra–Ga": 3.98}, "lowest_mixture_of_other_formulas": [{"formula": "Ga2O3", "space_group": "C2/m", "share_of_atoms": 0.417, "formation_energy_eV_per_atom": -2.087, "structure_is_from": "the Materials Project"}, {"formula": "Ra2As6O11", "space_group": "P-1", "share_of_atoms": 0.372, "formation_energy_eV_per_atom": -1.768, "structure_is_by_analogy": true}, {"formula": "Ra3(AsO4)2", "space_group": "R-3m", "share_of_atoms": 0.191, "formation_energy_eV_per_atom": -2.455, "structure_is_by_analogy": true}, {"formula": "As", "share_of_atoms": 0.02}], "energy_above_that_mixture_meV_per_atom": -8}, "structure": {"cell": {"a": 5.404, "c": 25.372}, "sites": [["Ra", "3a", 0, 0, 0], ["Ga", "6c", 0, 0, 0.4306], ["As", "6c", 0, 0, 0.2299], ["O", "3b", 0, 0, 0.5], ["O", "18f", 0.0181, 0.4375, 0.9329]], "relaxed_in": "r²SCAN", "before_relaxation": {"source": "a guess, made by putting other elements into another crystal's structure, with its cell estimated from like compounds, by learned potentials and a fit to DFT's volumes", "space_group": "R32", "cell": {"a": 5.397, "c": 25.239}, "sites": [["Ra", "3a", 0, 0, 0], ["Ga", "6c", 0, 0, 0.4304], ["As", "6c", 0, 0, 0.2302], ["O", "3b", 0, 0, 0.5], ["O", "18f", 0.0183, 0.4362, 0.9338]]}}, "notes_on_the_results": {"notes": ["Through its 6 O, Ra shares corners with 6 Ga and 6 As. Through its 4 O, Ga shares corners with 3 Ra, 1 Ga (Ga–O–Ga 180°) and 3 As. Through its 3 O, As shares corners with 3 Ra and 3 Ga.", "The relaxed crystal is itself among the listed phases, one built by analogy with a form of BaGa₂As₂O₇.", "No moments survive from a start with parallel spins.", "The band gap is indirect, from Γ to a point near k = (0.28, 0.36, 1). The least direct gap lies at a point near k = (0.29, 0.37, 0.58). Here k is in the reciprocal axes of the conventional cell."]}, "run_times": {"relaxation_and_ground_state": ["The learned potential PET-MAD, first guess at the structure, which DFT may not use (12 atoms): 12 s on 4 vCPUs (AMD EPYC).", "r²SCAN single point, 3 runs (12 atoms): from 11 s (32 k-points) to 35 s (196 k-points) on 4 vCPUs (Intel Xeon), summing to 79 s.", "r²SCAN relaxation (12 atoms, 49 k-points, 6 steps): 59 s on 4 vCPUs (Intel Xeon).", "r²SCAN single point with band energies, 3 runs (12 atoms, 49 k-points): from 18 s (bands at 15 k-points) to 20 s (bands at 18 k-points) on 4 vCPUs (Intel Xeon), summing to 57 s.", "r²SCAN+SOC single point with band energies (12 atoms, 32 k-points, bands at 11 k-points): 26 s on 16 vCPUs (Intel Xeon).", "Together these used 21 vCPU-minutes."]}}